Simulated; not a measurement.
{"formula": "RbNa2SbCl6", "space_group": "R3", "property": "effective masses", "method": {"name": "r²SCAN+rVV10 without spin–orbit coupling or phonons, as the bare bands' conductivity masses, averaged over each edge's carriers at 300 K", "program": "The DFT code and BoltzTraP2 26.3.1", "known_error": "We have no test on bands as narrow as its holes', whose masses depend strongly on the functional, and whose real carriers often hop as small polarons, while in our tests the electrons' masses of 12 semiconductors were 8% off HSE06's."}, "notes": ["A carrier's mass is the harmonic mean over directions.", "The distance to the next band is the least at one k-point, among the states within 0.1 eV of the edge.", "Spin–orbit coupling on its heavy atoms can change the masses markedly.", "Coordinates of k are in the reciprocal axes of the conventional cell.", "The remaining notes are on the crystal's structure and ground state.", "The gap of a halide in r²SCAN+rVV10 is typically 25 to 35% too narrow, by our tests.", "With spin–orbit coupling a gap in r²SCAN+rVV10 is usually too narrow, so it needn't be nearer the real one than the gap without."], "values": {"electron_mass_mₑ": 1.8, "electron_masses_by_direction_mₑ": {"in the ab plane": 1.5, "along c": 2.7}, "electron_density_of_states_mass_mₑ": 1.6, "effective_density_of_conduction_states_at_300_K_per_cm3": 5.2e+19, "conduction_bottom_at": "zone-boundary point k = (0, 0, 1.5)", "distance_to_the_next_conduction_band_eV": 0.23, "hole_mass_mₑ": 19, "hole_masses_by_direction_mₑ": {"in the ab plane": 16, "along c": 37}, "hole_density_of_states_mass_mₑ": 21, "effective_density_of_valence_states_at_300_K_per_cm3": 2.4e+21, "valence_top_at": "near k = (0.33, 0, 0)", "distance_to_the_next_valence_band_eV": 1.02}, "structure": {"cell": {"a": 7.173, "c": 18.976}, "sites": [["Rb", "3a", 0, 0, 0], ["Na", "3a", 0, 0, 0.2056], ["Na", "3a", 0, 0, 0.7286], ["Sb", "3a", 0, 0, 0.5305], ["Cl", "9b", -0.0032, 0.325, 0.1278], ["Cl", "9b", 0.1028, 0.7429, 0.2855]], "relaxed_in": "r²SCAN+rVV10", "starting_structure": "a calculated one from the Alexandria database"}, "ground_state": {"method": "r²SCAN+rVV10", "program": "dft", "energy_above_hull_meV_per_atom": 42, "magnetic_order": "none"}, "run_times": {"this_property": ["r²SCAN+rVV10 single point with band energies, 3 runs (10 atoms, 50 k-points): from 12 s (bands at 1 k-point) to 28 s (bands at 38 k-points) on 4 vCPUs (Intel Xeon), summing to 68 s.", "r²SCAN+rVV10 single point with band energies, 3 runs (10 atoms, 50 k-points): from 24 s (bands at 222 k-points) to 45 s (bands at 320 k-points) on 16 vCPUs (Intel Xeon), summing to 1.7 min.", "BoltzTraP2, band interpolation and Boltzmann transport (10 atoms, 4 bands, 260 irreducible k-points): 3 s on 4 vCPUs (AMD EPYC).", "Together these used 32 vCPU-minutes."]}}